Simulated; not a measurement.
{"formula": "NaTlCa2Cl8", "space_group": "P2/m", "property": "effective masses", "method": {"name": "r²SCAN+rVV10 without spin–orbit coupling or phonons, as the bare bands' conductivity masses, averaged over each edge's carriers at 300 K", "program": "The DFT code and BoltzTraP2 26.3.1", "known_error": "We have no test on bands as narrow as its holes', whose masses depend strongly on the functional, and whose real carriers often hop as small polarons, while in our tests the electrons' masses of 12 semiconductors were 8% off HSE06's."}, "notes": ["A carrier's mass is the harmonic mean over directions.", "The distance to the next band is the least at one k-point, among the states within 0.1 eV of the edge.", "Coordinates of k are in the reciprocal axes of the conventional cell.", "The remaining notes are on the crystal's structure and ground state.", "The gap of a halide in r²SCAN+rVV10 is typically 25 to 35% too narrow, by our tests."], "structure": {"cell": {"a": 6.088, "b": 8.159, "c": 6.426, "beta": 90.01}, "sites": [["Na", "1a", 0, 0, 0], ["Tl", "1b", 0, 0.5, 0], ["Ca", "2l", 0.5, 0.2453, 0.5], ["Cl", "2m", 0.2646, 0, 0.6612], ["Cl", "2n", 0.2508, 0.5, 0.656], ["Cl", "4o", 0.2384, 0.2679, 0.1503]], "relaxed_in": "r²SCAN+rVV10", "starting_structure": "a calculated one from the Alexandria database"}, "values": {"electron_mass_mₑ": 1.4, "electron_masses_by_direction_mₑ": {"at 18° from c": 1.1, "at 18° from the normal to the bc plane": 1.7, "along b": 1.8}, "electron_density_of_states_mass_mₑ": 1.7, "effective_density_of_conduction_states_at_300_K_per_cm3": 5.4e+19, "conduction_bottom_at": "zone-boundary point k = (0.5, 0, −0.5)", "distance_to_the_next_conduction_band_eV": 3.72, "hole_mass_mₑ": 5.2, "hole_masses_by_direction_mₑ": {"at 22° from [101]": 2.6, "along b": 10, "at 19° from [10−1]": 11}, "hole_density_of_states_mass_mₑ": 5.7, "effective_density_of_valence_states_at_300_K_per_cm3": 3.4e+20, "valence_top_at": "zone-boundary point k = (0.5, 0.5, 0)", "distance_to_the_next_valence_band_eV": 0.08}, "ground_state": {"method": "r²SCAN+rVV10", "program": "dft", "energy_above_hull_meV_per_atom": 24, "magnetic_order": "none"}, "run_times": {"this_property": ["r²SCAN+rVV10 single point with band energies, 5 runs (12 atoms, 36 k-points): from 11 s (bands at 53 k-points) to 31 s (bands at 320 k-points) on 16 vCPUs (Intel Xeon), summing to 1.8 min.", "BoltzTraP2, band interpolation and Boltzmann transport (12 atoms, 7 bands, 525 irreducible k-points): 5 s on 4 vCPUs (AMD EPYC).", "Together these used 29 vCPU-minutes."]}}